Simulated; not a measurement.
{"formula": "Mg2CdZnSe4", "space_group": "I-42m", "property": "point defect", "of": {"defect": "interstitial H"}, "method": {"name": "r²SCAN+rVV10 supercell at one k-point, searched from several starting structures in PBEsol, corrected for its size, and set against HSE06's band edges", "program": "VASP 6.6.1, with our DFT code for the band edges and the permittivity, and pydefect 0.10.1 for the correction", "known_error": "Hydrogen's levels were 0.07 eV from measured ones on average in eight semiconductors; formation energies were 0.5 eV off for Schottky and Frenkel pairs, nearly all in halides, and a like calculation of neutral oxygen vacancies was 0.8 eV off."}, "notes": ["Charges from +1 to −1 were calculated, in a supercell of 48 atoms whose images lie 11.0 Å apart. There, at one mean-value k-point, away from Γ, VASP relaxed ten defect structures with PBEsol, and then, with r²SCAN+rVV10, the best at each charge that the defect held. A relaxation stops, often at its first step in the second functional, once it is predicted to gain under 4 meV more in the first or 8 meV in the second, and that gain is counted. One that runs out of steps may have up to 50 meV left. The size correction (after Kumagai and Oba) uses a static permittivity of 7.9 to 8.1 by axis.", "H₂ is taken as no richer than at 1000 K and 1 bar, and all else is at 0 K.", "Only its likeliest places were calculated, so a lower one may have been missed. Only the nearest neighbours are listed, so longer bonds may be left out. HSE06 often makes so wide a gap too narrow, by a few tenths of an eV or, in the widest, by over 2 eV, so levels may lie further from one edge or both than is given, and one just inside the true gap may be missed. The edges' error also passes into the formation energies of charged states, and of those with a shallow or localised carrier.", "The remaining notes are on the crystal's structure and ground state.", "The gap in r²SCAN+rVV10 is typically 20 to 30% too narrow, by our tests."], "structure": {"cell": {"a": 5.918, "c": 11.706}, "sites": [["Mg", "4d", 0, 0.5, 0.25], ["Cd", "2a", 0, 0, 0], ["Zn", "2b", 0, 0, 0.5], ["Se", "8i", 0.2359, 0.2359, 0.3755]], "relaxed_in": "r²SCAN+rVV10", "starting_structure": "a calculated one from the Alexandria database"}, "values": {"host_band_gap_eV": 2.71, "stable_charges": [1, -1], "transition_levels": [{"charges": "+1/-1", "above_valence_band_eV": 1.75, "below_conduction_band_eV": 0.97}], "formation_energy_with_fermi_level_at_valence_band_top_eV": {"+1": 0.39, "-1": 3.88}, "formation_energy_with_fermi_level_in_mid_gap_eV": 1.74, "growth_for_these_energies": {"favours_the_defect": "most", "chemical_potentials_from_elements_at_0_K_eV": {"H": -0.71}, "in_equilibrium_with": ["H₂ gas at 1000 K and 1 bar"]}}, "ground_state": {"method": "r²SCAN+rVV10", "program": "our DFT code", "energy_above_hull_meV_per_atom": 20, "magnetic_order": "none"}, "notes_on_the_results": {"notes": ["Aligned by the mean electrostatic potential, HSE06's valence-band top lies 0.32 eV below r²SCAN+rVV10's, and its conduction-band bottom 0.17 eV above r²SCAN+rVV10's, whose gap is 2.22 eV with the supercell's settings. Unless it is said below, a deep level stays put while those edges move, so its depth changes by that edge's shift.", "The level (+1/−1) takes more than one electron at once (negative U), and there the charge 0 lies 0.35 eV higher with its electron self-trapped (and its self-interaction taken out).", "At a charge of +1, it has 1 Se at 1.48 Å, and one Zn atom has moved 0.7 Å away from it. At a charge of −1, it has 2 Mg at 2.01 Å and 1 Cd at 2.07 Å.", "The following capture's numbers are only for information, and aren't settled, since one of its two states is never stable. At a charge of 0 the defect can capture a hole from the valence-band top, which frees 2.10 eV. The atoms then move, by 4.5 amu^½ Å in mass-weighted distance, and give 1.01 eV to phonons, so the emission peaks at 1.08 eV. Of that relaxation, 0.11 eV is the correction for the cell's size, mostly for the ions' polarisation beyond it. The motion and its forces are only those within the cell. By the forces that set off that motion, the phonons' mean energy is 134 meV, and so the Huang–Rhys factor is 7.6. That makes the band 0.87 eV wide at half its height in the cold, and 0.87 eV at 300 K. The two states' parabolas cross 0.29 eV up, which is the classical barrier to capture without light. Any error in HSE06's gap passes into these energies. This capture is at the level (+1/0), 2.10 eV above the valence-band top and 0.62 eV below the conduction-band bottom. That isn't among the levels above, since the state at a charge of 0 misses being stable by 0.35 eV where it comes nearest. In that state the electron traps itself. 37% of its orbital is on one Se, with 21% on one Zn and 13% on one H nearby. The Se's bond to H, of 1.48 Å, lengthens by 0.32 Å, its 2 bonds to Mg, of 2.62 Å, shorten by 0.09 Å, and its bond to Cd, of 2.73 Å, shortens by 0.09 Å. The Se moves 0.21 Å relative to those neighbours.", "With the Fermi level at the valence-band top, the formation energy is 2.48 eV at a charge of 0. By these runs that charge is never stable."]}, "run_times": {"this_property": ["Our DFT code, r²SCAN single point, 2 runs (8 atoms): 6 s (75 k-points) and 11 s (200 k-points) on 4 vCPUs.", "Our DFT code, r²SCAN single point with band energies, 3 runs (8 atoms): from 5 s (75 k-points, bands at 3 k-points) to 17 s (75 k-points, bands at 49 k-points) on 4 vCPUs, summing to 30 s.", "Our DFT code, HSE06 single point (8 atoms, 75 k-points): 55 s on 16 vCPUs (AMD EPYC).", "Our DFT code, r²SCAN DFPT Γ-point phonons, permittivity and Born charges with their ground state (8 atoms, 75 k-points, further k-points of its own for the field's response): 23 s on 16 vCPUs (AMD EPYC).", "pydefect, finite-size charge corrections, 14 runs: 2 to 4 s each on 4 vCPUs (AMD EPYC), summing to 37 s.", "Its runs, timed or not, include those on the perfect crystal, and any on an element, but not those behind its hull of competing phases."]}}